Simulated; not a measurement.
{"formula": "RbLuS2", "space_group": "R-3m", "property": "effective masses", "method": {"name": "r²SCAN+rVV10 without spin–orbit coupling or phonons, as the bare bands' conductivity masses, averaged over each edge's carriers at 300 K", "program": "The DFT code and BoltzTraP2 26.3.1", "known_error": "In our tests against HSE06 with spin–orbit coupling, r²SCAN's mean masses were 8% off for the electrons of 12 semiconductors and 13% off for the holes of nine, which were mostly too light."}, "notes": ["A carrier's mass is the harmonic mean over directions.", "The distance to the next band is the least at one k-point, among the states within 0.1 eV of the edge.", "Spin–orbit coupling splits a degenerate valence top, and can make the holes' density-of-states mass lighter.", "Coordinates of k are in the reciprocal axes of the conventional cell.", "The remaining notes are on the crystal's structure and ground state.", "The gap in r²SCAN+rVV10 is typically 20 to 30% too narrow, by our tests."], "structure": {"cell": {"a": 3.951, "c": 22.792}, "sites": [["Rb", "3a", 0, 0, 0], ["Lu", "3b", 0, 0, 0.5], ["S", "6c", 0, 0, 0.2302]], "relaxed_in": "r²SCAN+rVV10", "starting_structure": "a measured one from the Crystallography Open Database"}, "values": {"electron_mass_mₑ": 0.5, "electron_masses_by_direction_mₑ": {"in the ab plane": 0.45, "along c": 0.64}, "electron_density_of_states_mass_mₑ": 1.3, "effective_density_of_conduction_states_at_300_K_per_cm3": 3.6e+19, "conduction_bottom_at": "zone-boundary point k = (0, 0.5, 1)", "distance_to_the_next_conduction_band_eV": 2.45, "hole_mass_mₑ": 0.8, "hole_masses_by_direction_mₑ": {"in the ab plane": 0.57, "along c": 4.6}, "hole_density_of_states_mass_mₑ": 1.7, "effective_density_of_valence_states_at_300_K_per_cm3": 5.5e+19, "valence_top_at": "Γ", "distance_to_the_next_valence_band_eV": 0.0}, "ground_state": {"method": "r²SCAN+rVV10", "program": "dft", "energy_above_hull_meV_per_atom": 0, "magnetic_order": "none"}, "notes_on_the_results": {"notes": ["Two bands meet at the valence top."]}, "run_times": {"this_property": ["r²SCAN+rVV10 single point with band energies, 6 runs (4 atoms, 100 k-points): from 7 s (bands at 66 k-points) to 14 s (bands at 320 k-points) on 4 vCPUs (AMD EPYC), summing to 60 s.", "BoltzTraP2, band interpolation and Boltzmann transport (4 atoms, 4 bands, 749 irreducible k-points): 52 s on 4 vCPUs (Intel Xeon).", "Together these used 7.5 vCPU-minutes."]}}